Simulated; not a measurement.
{"formula": "Na2LaBiS4", "space_group": "P2/m", "property": "refractive index and optical absorption", "method": {"name": "r²SCAN+rVV10 by independent particles, moved to HSE06's gap, without excitons, local fields, phonons or spin–orbit coupling", "program": "dft", "known_error": "In our tests on 54 crystals with direct gaps over 1.2 eV, it missed the refractive index measured below the gap by 3% on average, while Abbe numbers were about a quarter too high, and absorption near the edge was often only half the measured."}, "notes": ["If p, d or f levels of Bi form a band edge, spin–orbit coupling mixes them, which can shrink the spread between polarisations. r²SCAN+rVV10 misplaces the f levels of La, so the transitions from or to them are unreliable.", "The onsets share the error of HSE06's gap. In our tests on 56 compounds of Tl, Pb or Bi, HSE06 without spin–orbit coupling missed the measured gap by 0.5 eV on average, and was usually too wide.", "Coordinates of k are in the reciprocal axes of the conventional cell.", "The remaining notes are on the crystal's structure and ground state.", "Without spin–orbit coupling, the gap in r²SCAN+rVV10 of a compound of Pb, Bi or Po can be far wider than the real one, as it is in PbTe and Bi₂Te₃.", "With spin–orbit coupling a gap in r²SCAN+rVV10 is usually too narrow, so it needn't be nearer the real one than the gap without."], "caution": "Some of these results are doubtful; see the notes after them.", "values": {"refractive_index_at_long_wavelengths": 2.55, "electronic_permittivity": 6.48, "refractive_index_at_589_nm": 2.75, "refractive_index_at_589_nm_by_polarisation": {"nearly perpendicular to the bc plane": 2.6, "at 4° from c": 2.8, "along b": 2.85}, "birefringence_at_long_wavelengths": 0.185, "birefringence_at_589_nm": 0.251, "abbe_number": null, "onset_of_direct_absorption_at_1_per_μm_eV": 2.97, "onset_above_band_gap_eV": 0.44, "onset_of_direct_absorption_at_10_per_μm_eV": 3.63, "direct_absorption_at_589_nm_per_μm": 0, "efficiency_of_an_ideal_solar_cell_0.5_μm_thick_by_direct_absorption_percent": 4.2}, "structure": {"cell": {"a": 7.03, "b": 4.12, "c": 7.127, "beta": 109.74}, "sites": [["Na", "1a", 0, 0, 0], ["Na", "1f", 0, 0.5, 0.5], ["La", "1e", 0.5, 0.5, 0], ["Bi", "1g", 0.5, 0, 0.5], ["S", "2m", 0.2597, 0, 0.7484], ["S", "2n", 0.2594, 0.5, 0.2576]], "relaxed_in": "r²SCAN+rVV10", "starting_structure": "a calculated one from the Alexandria database"}, "ground_state": {"method": "r²SCAN+rVV10", "program": "dft", "energy_above_hull_meV_per_atom": 0, "magnetic_order": "none"}, "notes_on_the_results": {"notes": ["Every transition is moved up by 0.35 eV, which makes the least direct gap 2.87 eV, as in HSE06. The band gap in HSE06 is 2.54 eV, and without phonons nothing is absorbed between the two.", "The transition across r²SCAN+rVV10's least direct gap, at the zone-boundary point k = (0, 0, 0.5), is allowed: its Kane energy 2|p|²/m is 1.27 eV, as a mean over polarisations.", "Some polarisation reaches 1 per μm at 2.89 eV, and at 3.26 eV all of them do, a spread of 0.38 eV. The first polarisation lies nearly perpendicular to the ab plane and the last along b, 90° apart.", "Up to 10 eV, the mean ε₂, smoothed by 0.1 eV, has peaks of 14 at 4.5 eV and 5.8 at 7.5 eV.", "The mean index rises by 0.1898 from 656 to 486 nm, for an Abbe number of 9.3, which doesn't count, since with phonons the crystal would absorb some of that light across its indirect gap.", "Sunlight (AM1.5G) offers 5.7 mA/cm² above the band gap of 2.54 eV, of which a film 500 nm thick on a mirror, with no reflection at its front, absorbs 2.1 by direct transitions. With only the radiative loss of a perfect absorber with that gap, a film's efficiency would be 4.2%. With so indirect a gap a real film also absorbs with a phonon's help, as silicon does, and could be far more efficient.", "Spin–orbit coupling, which is left out, narrows the least direct gap by 0.48 eV, and may move the onsets by as much. A solar cell's efficiency could be far from this one."]}, "run_times": {"this_property": ["HSE06 single point with band energies (8 atoms, 54 k-points, bands at 8 k-points): 17 s on 16 vCPUs (Intel Xeon).", "r²SCAN+rVV10 single point with independent-particle optics (8 atoms, 96 k-points, 24-point k-mesh for the optics, 83 bands, k·p interpolation between the k-points): 87 s on 4 vCPUs (Intel Xeon).", "r²SCAN+rVV10 single point with independent-particle optics (8 atoms, 96 k-points, 1 k-point for the optics, 29 empty bands): 31 s on 4 vCPUs (Intel Xeon).", "Together these used 12 vCPU-minutes."]}}